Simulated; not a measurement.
{"formula": "Ir4Ge5", "space_group": "P-4c2", "property": "surface energy and band edges", "of": {"face": "(1 0 0)", "terminations": ["Ge, with Ge at 0.16 Å and Ge at 0.44 Å beneath it as cut", "Ge, with Ge at 0.11 Å and 4 Ir at 1.00 Å beneath it as cut"]}, "method": {"name": "r²SCAN on a slab, with HSE06 for the band edges that are marked so", "program": "dft", "known_error": "In our tests on ten faces, ionisation energies were on average 0.4 eV off in HSE06 and 0.8 in r²SCAN, and up to 1.1 and 1.7 too low (MgO), and seven faces' affinities 0.3 and 0.4 eV off on average, and up to 0.9 and 1.2; the surface energy is untested."}, "notes": ["The band edges given are the crystal's own.", "The surface stress is rough: in our test on one face of a metal, it went from 0.8 to 1.9 N/m with the mesh and the thickness.", "The cut breaks 19.3 Ir–Ge (2.40 to 2.58 Å) bonds per nm², besides 3.9 Ir–Ir (2.92 to 3.00 Å) contacts, for the two new faces together.", "The slab's two sides differ, so its energy and stress are their means, and any pair of numbers is in the order of the terminations.", "The slab is bare and stoichiometric. A learned potential (PET-OMat) chose its cut and starting positions, from which r²SCAN relaxed it, with its middle held. A reconstruction may have been missed.", "The values leave out spin–orbit coupling.", "The remaining notes are on the crystal's structure and ground state.", "In an intermetallic compound, boride, carbide or silicide of a transition metal, the gap in r²SCAN can be too wide as well as too narrow."], "caution": "Some of these results are doubtful; see the notes after them.", "values": {"mean_surface_energy_J_per_m2": 1.93, "ionisation_energy_eV": [4.65, 4.58], "electron_affinity_eV": [4.43, 4.36], "ionisation_energy_hse06_eV": [4.61, 4.51], "electron_affinity_hse06_eV": [4.17, 4.08], "work_function_eV": [4.85, 4.78], "mean_tensile_surface_stress_averaged_over_directions_N_per_m": 1.6, "outer_atoms_move_out_from_slab_middle_A": [{"Ge": -0.34}, {"Ge": -0.18}]}, "structure": {"cell": {"a": 5.643, "c": 18.365}, "sites": [["Ir", "2a", 0, 0, 0.25], ["Ir", "2c", 0, 0, 0], ["Ir", "4h", 0.5, 0.5, 0.1361], ["Ir", "4i", 0, 0.5, 0.0557], ["Ir", "4i", 0, 0.5, 0.3237], ["Ge", "4e", 0.3222, 0.3222, 0.25], ["Ge", "8j", 0.1465, 0.2252, 0.6448], ["Ge", "8j", 0.1961, 0.341, 0.4445]], "relaxed_in": "r²SCAN", "starting_structure": "a calculated one from the Materials Project", "slab": {"atoms": 108, "thickness_A": 16.9, "surface_cell": {"a": 5.64, "b": 18.37, "gamma": 90.0}}}, "ground_state": {"method": "r²SCAN", "program": "dft", "energy_above_hull_meV_per_atom": 0, "magnetic_order": "none"}, "notes_on_the_results": {"notes": ["Relaxing moves Ge atoms by up to 1.0 Å, so the values are of a face that has rearranged, and may no longer end as it was cut.", "The slab has no gap, because its faces have states of their own or charge passes between them. Moments or a larger reconstruction could open a gap and lower the energy.", "In the slab's middle the Fermi level lies 0.2 eV under the crystal's gap. In a thick crystal, charge would pass between the face and the inside and bend the bands, so the ionisation energy and the affinity may be too low by about as much.", "The band edges in HSE06 rest on its gap for the crystal, of 0.43 eV. In our tests on eight semiconductors of Ru or Ir, HSE06's gaps were 0.3 eV wider than measured on average, and r²SCAN's were the nearer in six.", "HSE06 was run on a mesh that is coarse for a slab with no gap, so its band edges are less sure.", "Another cut of this face gives 1.91 J/m², as the mean of its two sides.", "The remaining notes are on the crystal's structure and ground state.", "Learned potentials relaxed some other structures of this formula and put them higher, and DFT didn't calculate them, so one may still be lower.", "The ground state's band edges weren't searched for again with spin–orbit coupling, so its gap with that may be too wide."]}, "run_times": {"this_property": ["The learned potential PET-OMat, first guess at the structure, which DFT may not use (36 atoms): 16 s on 4 vCPUs (AMD EPYC).", "The learned potential PET-OMat, screening and relaxations of candidate slabs, 4 runs: from 2.5 min (at most 128 atoms, 1 face) to 6.3 min (at most 128 atoms, 9 faces) on 16 vCPUs (AMD EPYC), summing to 16 min.", "r²SCAN single point, 30 runs: from 26 s (72 atoms, 9 k-points, cell with vacuum) to 14 min (180 atoms, 20 k-points, cell with vacuum) on 16 vCPUs (AMD EPYC), summing to 2.3 h.", "r²SCAN single point, 3 runs (36 atoms): from 30 s (50 k-points) to 61 s (60 k-points) on 4 vCPUs (AMD EPYC), summing to 2.4 min.", "r²SCAN relaxation in a fixed cell, 16 runs (cell with vacuum): from 36 s (36 atoms, 16 k-points, 7 steps) to 11 min (108 atoms, 14 k-points, 11 steps) on 16 vCPUs (AMD EPYC), summing to 69 min.", "r²SCAN relaxation in a fixed cell, 2 runs (180 atoms, 14 k-points, cell with vacuum, 6 steps): 6.5 to 8.6 min each on 32 vCPUs (AMD EPYC).", "HSE06 single point with band energies, 2 runs (36 atoms, 18 k-points): 55 s (bands at 2 k-points) and 1.7 min (bands at 3 k-points) on 32 vCPUs (AMD EPYC).", "r²SCAN single point with band energies (36 atoms, 36 k-points, bands at 1 k-point): 31 s on 4 vCPUs (AMD EPYC).", "HSE06 single point, 3 runs (cell with vacuum): from 3.2 min (36 atoms, 16 k-points) to 21 min (72 atoms, 8 k-points) on 16 vCPUs (AMD EPYC), summing to 32 min.", "HSE06 single point (72 atoms, 8 k-points, cell with vacuum): 10 min on 32 vCPUs (Intel Xeon).", "Together these used 84 vCPU-hours.", "These runs were for 6 cuts of its faces together."]}}